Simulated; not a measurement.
{"formula": "AgVO2(IO3)2", "space_group": "Pccn", "property": "relaxed structure and ground state", "method": {"name": "PBEsol", "program": "dft", "in_general": "The crystal is relaxed with density functional theory in a plane-wave PAW code, using PBEsol, a GGA functional, with spin. DFT starts from a learned potential's guess (PET-MAD or PET-OMat) where that lies near the starting structure, and from the starting structure too where the guess goes far. A few collinear magnetic orders are tried wherever a moment survives, and the relaxation keeps the starting symmetry unless such an order lowers it. All this is at 0 K, for perfectly ordered crystals, without zero-point energy, spin–orbit coupling, a Hubbard U or long-range dispersion forces."}, "values": {"volume_Å3_per_atom": 13.61, "density_g_per_cm3": 5.5, "formation_energy_eV_per_atom": -0.899, "band_gap_eV": 0.98, "least_direct_gap_eV": 0.99, "magnetic_order": "none"}, "structure": {"cell": {"a": 10.483, "b": 17.894, "c": 13.927}, "sites": [["Ag", "8e", 0.2347, 0.1419, 0.2442], ["Ag", "8e", 0.2543, 0.1354, 0.0075], ["V", "8e", 0.2276, 0.6091, 0.2396], ["V", "8e", 0.2348, 0.6134, 0.9951], ["I", "8e", -0.0138, 0.5087, 0.3794], ["I", "8e", 0.0044, 0.2142, 0.6241], ["I", "8e", 0.014, 0.709, 0.6246], ["I", "8e", 0.0342, 0.014, 0.373], ["O", "8e", 0.0722, 0.1195, 0.6217], ["O", "8e", 0.0993, 0.0968, 0.118], ["O", "8e", 0.1054, 0.1348, 0.8801], ["O", "8e", 0.1013, 0.1078, 0.3792], ["O", "8e", 0.1054, 0.2439, 0.7286], ["O", "8e", 0.1084, 0.6644, 0.7249], ["O", "8e", 0.1067, 0.2495, 0.0265], ["O", "8e", 0.1004, 0.5352, 0.2757], ["O", "8e", 0.1114, 0.5257, 0.4738], ["O", "8e", 0.1221, 0.6733, 0.5273], ["O", "8e", 0.1194, 0.6713, 0.0202], ["O", "8e", 0.1289, 0.5231, 0.9791], ["O", "8e", 0.1382, 0.5163, 0.7735], ["O", "8e", 0.135, 0.6791, 0.2224], ["O", "8e", 0.2428, 0.6272, 0.8737], ["O", "8e", 0.2465, 0.5711, 0.125]], "relaxed_in": "PBEsol", "starting_structure": "a measured one from the Crystallography Open Database", "before_relaxation": {"space_group": "Pccn", "cell": {"a": 10.709, "b": 17.599, "c": 14.286}, "sites": [["Ag", "8e", 0.2408, 0.135, 0.2419], ["Ag", "8e", 0.2472, 0.1305, 0.0127], ["V", "8e", 0.2363, 0.605, 0.2347], ["V", "8e", 0.2375, 0.6113, 0.9906], ["I", "8e", 0.0036, 0.5125, 0.3763], ["I", "8e", 0.014, 0.217, 0.6242], ["I", "8e", 0.0176, 0.7065, 0.6231], ["I", "8e", 0.0403, 0.0181, 0.3755], ["O", "8e", 0.0689, 0.1196, 0.6229], ["O", "8e", 0.0716, 0.1034, 0.1226], ["O", "8e", 0.1015, 0.1341, 0.8796], ["O", "8e", 0.1036, 0.1126, 0.3793], ["O", "8e", 0.107, 0.2466, 0.7253], ["O", "8e", 0.1085, 0.6657, 0.7213], ["O", "8e", 0.1101, 0.2498, 0.0274], ["O", "8e", 0.112, 0.5272, 0.2759], ["O", "8e", 0.1161, 0.5231, 0.4722], ["O", "8e", 0.1189, 0.6729, 0.5283], ["O", "8e", 0.1263, 0.6679, 0.024], ["O", "8e", 0.1288, 0.5194, 0.9771], ["O", "8e", 0.1345, 0.5142, 0.778], ["O", "8e", 0.1404, 0.674, 0.2209], ["O", "8e", 0.242, 0.6294, 0.8755], ["O", "8e", 0.2495, 0.5663, 0.1263]]}}, "measured": ["The calculation began from the structure of COD 7024505 (Sun et al., Dalton transactions (Cambridge, England : 2003), 2010, doi:10.1039/b917907k)."], "notes_on_the_results": {"notes": ["Relaxed AgVO₂(IO₃)₂: space group Pccn, 192 atoms in the primitive cell, 13.61 Å³ per atom, 5.50 g/cm³", "Neighbours: Ag1 has 6 O at 2.40 to 2.68 Å [distorted AgO₆ trigonal prism; 1 more O at 3.03 Å]. Ag2 has 6 O at 2.34 to 2.58 Å [distorted AgO₆ trigonal prism]. V1 has 6 O at 1.60 to 2.23 Å [VO₆ octahedron, uneven bonds, angles 80 to 104°]. V2 has 6 O (5 at 1.63 to 1.97 and 1 at 2.27 Å) [VO₆ octahedron, uneven bonds, angles 79 to 100°]. I1 and I3 have 4 O (3 at 1.81 to 1.93 and 1 at 2.37 to 2.48 Å) [IO₃ trigonal pyramid]. I2 and I4 have 3 O at 1.82 to 1.90 Å [IO₃ trigonal pyramid]. O1, O2, O3, O4 and O7 have 1 I at 1.81 to 1.85 Å and 2 Ag at 2.34 to 2.68 Å. O5 has 2 I at 1.88 and 2.48 Å and 2 Ag at 2.46 and 2.49 Å. O6, O8, O10 and O12 have 1 I at 1.88 to 1.93 Å and 1 V at 1.90 to 2.00 Å (I–O–V 132 to 147°). O9 has 2 I at 1.88 and 2.37 Å and 1 V at 2.27 Å. O11 and O14 have 1 V at 1.60 to 1.63 Å. O13 has 1 I at 1.84 Å and 1 V at 2.23 Å (I–O–V 139°). O15 has 2 V at 1.71 and 1.92 Å (161° apart). O16 has 2 V at 1.75 and 1.97 Å (133° apart). The shortest Ag–Ag distance is 3.31 Å and V–V 3.41 Å.", "DFT ends in this structure both from the starting structure and from a learned potential's guess.", "Formation energy: −0.899 eV per atom, from fcc Ag (space group Fm-3m), bcc V (space group Im-3m), solid I₂ (space group Cmce) and O₂ molecules.", "Magnetism: no moments. No lower state came from starting with parallel or opposed spins.", "Band gap (PBEsol): 0.98 eV, indirect, from the zone-boundary point k = (0, 0.5, 0) to a point near k = (0.33, 0, 0). At their nearest, the two edges' k-points lie 0.27 Å⁻¹ apart. The least direct gap is 0.99 eV, at a point near k = (0.32, 0, 0). Here k is in the reciprocal axes of the conventional cell."]}, "run_times": {"this_calculation": ["The learned potential PET-OMat, first guess at the structure, which DFT may not use (192 atoms): 44 s on 4 vCPUs (AMD EPYC).", "PBEsol single point, 5 runs (192 atoms): from 45 s (4 k-points, light settings) to 2.6 min (24 k-points) on 16 vCPUs, summing to 9.2 min.", "PBEsol relaxation, 2 runs (192 atoms, 4 k-points, 10 steps): 4.6 to 4.9 min each on 16 vCPUs (AMD EPYC).", "PBEsol single point with band energies, 2 runs (192 atoms, 12 k-points): 5.6 min (bands at 29 k-points) and 12 min (bands at 53 k-points) on 16 vCPUs.", "Together these used 9.8 vCPU-hours."]}}